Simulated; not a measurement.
{"material": "amorphous SiO₂/largely crystalline HfO₂ with an oxide layer of 75% Ba and 25% Yb", "family": "dipole layers between amorphous silica and largely crystalline hafnia", "design": {"dopant": "Yb", "codopant": "Ba", "share": 75}, "added_cations_1e14_per_cm2": {"Ba": 5.44, "Yb": 1.81}, "method": "Learned potentials made this structure. NEP89 quenched the two films, and PET-MAD relaxed them, and then, with every mass set to 25 u, melted the middle of the stack at 5000 K, held it at 3200 K for 4.5 ps, cooled it to 1400 K in 9 ps and then to 100 K, and relaxed it. r²SCAN in VASP at 420 eV (PAW, Γ point, dipole correction) then relaxed it for up to 12 steps, towards 0.12 eV/Å. Atoms tagged 0 stayed where the potentials put them, and those tagged 2 moved as one body. A threshold shift is the vacuum step of a blank, which is the same stack with a layer of HfO₂, less this stack's. The learned potential is poor for open 4f shells, so it melted Lu in place of Yb, and only the DFT relaxation tells the two apart. There Yb is trivalent, with its 4f electrons held in the core, so their levels are left out of the gap. Our DFT code has no PAW file of Eu, Gd or Yb with 4f in the core, so VASP calculated these cells. The undoped ones are our DFT code's.", "check_against_measurements": "This method missed its check: for six elements, differences between mean shifts were 0.32 V off, where 0.25 was allowed and predicting no change gives 0.44. That supports a large change's direction, and not its size. The other quantities are unchecked. No measured shift was compared for Ba. No measured shift was compared for Yb.", "limits": "There is no silicon channel, gate metal or fixed charge, and the layer was put at the interface by hand. The potentials have no explicit long-range electrostatics. PET-MAD's energies favour large dipoles more than r²SCAN's do, so it probably exaggerates differences between layers. The slab's free faces can set its gap. The melt's height is fixed by an assumed volume for each oxide, which the added thickness mostly repeats.", "note": "This is one small glass. Its step scatters from glass to glass by 0.6 to 1.2 V, depending on the layer, so only the mean of many is a prediction. A state's shares are of its weight inside VASP's PAW spheres, and another division would give other shares.", "zero_of_the_shifts": "The blank only adds HfO₂ to HfO₂, which should shift nothing, yet its vacuum step lies 0.26 ± 0.05 V from that of the stack with no layer, for an unknown cause. So the zero of these shifts is unsure by about that much, and those from the blank were mostly more negative than the measured ones.", "threshold_shift_of_all_cells_V": {"mean": -1.179, "standard_error": 0.086, "cells": 127, "mean_from_the_stack_with_no_layer": -0.911}, "r2SCAN": {"vacuum_step_hafnia_less_silica_eV": 0.573, "slab_gap_eV": 2.92, "highest_filled_state_shares": {"O": 0.94, "Si": 0.0, "Hf": 0.05, "Yb": 0.0, "Ba": 0.0}, "lowest_empty_state_shares": {"O": 0.43, "Si": 0.07, "Hf": 0.09, "Yb": 0.03, "Ba": 0.37}, "threshold_shift_V": -2.001, "largest_force_left_eV_per_angstrom": 0.285, "dopants": {"Ba": {"effective_coordination_number": 4.6, "oxygen_bond_angstrom": 2.652, "share_of_its_oxygens_on_Si": 0.5, "share_of_its_oxygens_on_Hf": 0.5}, "Yb": {"effective_coordination_number": 5.84, "oxygen_bond_angstrom": 2.209, "share_of_its_oxygens_on_Si": 0.17, "share_of_its_oxygens_on_Hf": 0.83}}, "Si_O_Si_bridges": 46, "oxygens_on_one_Si": 5, "O_O_bonds": 0}, "structure_from_the_learned_potentials": {"cell_angstrom": [10.5, 10.5, 30.0], "elements": "O Si Si Si O O O Si O O O Si Si O Si O Si Si Si O Si O O Si O O O Si Si O O O O O Si O O Si O O Si O O O O Si O O Si O O O O Si O Si O O O Si Si O O Si O O O O O O O O O O O O O O O Hf O O O Hf O O O Hf O O Hf O Hf O O O O Hf O O O Hf O O Hf O O Hf Hf Hf O O O Hf O Hf O O O O O Hf Hf Hf Hf O O O Hf Hf O O Hf O O O Hf Hf Hf O Hf O O O O Yb O Ba Ba Ba O O O Yb O Ba O Ba O Ba O", "tags": "00111100000110111001000110100110001110100111110011010100111110001101111012212111111212121221211121122221122121122121221212122111122212221121222111111111111111111", "positions_angstrom": [[3.377, 3.662, 6.1], [4.443, 4.417, 7.084], [7.445, 6.899, 9.062], [4.324, 1.84, 11.877], [7.692, 7.464, 13.366], [2.17, 7.612, 11.852], [4.053, 10.207, 8.549], [3.452, 9.07, 7.546], [10.32, 10.194, 5.914], [0.429, 7.787, 7.197], [9.6, 4.135, 7.412], [1.46, 0.777, 12.703], [4.794, 9.872, 9.927], [0.727, 4.237, 5.457], [4.446, 6.559, 14.297], [4.276, 0.376, 11.027], [0.805, 8.35, 11.414], [1.226, 7.245, 8.546], [0.24, 4.218, 8.53], [4.44, 7.057, 12.724], [5.361, 7.169, 7.029], [0.87, 9.965, 8.369], [9.397, 2.346, 5.423], [8.365, 7.564, 11.935], [0.606, 1.461, 10.138], [4.699, 8.564, 6.642], [6.073, 1.629, 11.851], [9.644, 3.925, 5.825], [10.428, 0.563, 9.044], [0.998, 9.942, 11.786], [9.019, 0.098, 9.651], [4.219, 6.012, 6.962], [7.773, 5.666, 8.056], [6.551, 6.678, 6.037], [10.28, 2.526, 11.06], [5.539, 4.562, 11.277], [10.307, 3.835, 10.069], [0.819, 9.331, 6.869], [4.559, 3.018, 13.185], [2.749, 7.837, 8.384], [1.814, 3.294, 6.303], [8.254, 8.296, 8.815], [0.69, 2.237, 12.385], [1.124, 0.45, 14.211], [5.465, 5.257, 14.092], [3.637, 7.182, 11.327], [6.019, 4.172, 6.692], [0.948, 5.666, 8.642], [7.876, 9.524, 9.804], [6.374, 10.048, 9.616], [9.992, 1.498, 7.791], [10.011, 7.67, 12.158], [1.41, 1.772, 5.893], [4.223, 4.316, 10.238], [2.364, 9.515, 6.418], [7.235, 5.285, 6.547], [4.458, 8.392, 10.589], [3.656, 2.912, 10.812], [0.59, 7.944, 9.872], [7.502, 2.04, 12.569], [5.681, 4.17, 12.881], [4.112, 3.984, 8.609], [5.928, 7.349, 8.557], [10.37, 1.303, 6.209], [7.805, 6.598, 10.66], [8.731, 2.282, 11.497], [1.483, 3.366, 7.901], [7.917, 9.058, 11.369], [3.057, 1.172, 12.813], [7.166, 3.546, 13.213], [3.506, 5.788, 10.485], [8.346, 4.826, 5.43], [8.943, 1.704, 16.654], [3.41, 5.262, 22.759], [10.408, 0.011, 22.756], [1.651, 9.071, 20.138], [6.908, 7.789, 22.569], [5.134, 3.801, 20.619], [3.319, 4.127, 18.871], [3.387, 8.02, 20.423], [3.21, 6.638, 18.908], [1.699, 1.421, 20.971], [5.098, 6.608, 20.801], [10.41, 3.788, 24.145], [1.665, 6.654, 20.956], [8.658, 2.494, 24.516], [1.648, 3.896, 20.853], [1.659, 1.124, 23.039], [5.154, 1.309, 20.915], [5.158, 7.746, 24.525], [3.41, 3.786, 24.142], [7.03, 6.608, 19.025], [5.161, 1.123, 23.039], [8.68, 5.299, 17.027], [10.495, 6.45, 18.932], [7.802, 0.93, 13.682], [3.408, 2.535, 22.556], [6.894, 2.746, 20.4], [5.103, 9.147, 20.671], [1.663, 4.934, 24.576], [3.409, 0.008, 22.753], [8.659, 6.38, 23.056], [1.658, 2.494, 24.51], [8.714, 3.827, 20.482], [1.675, 5.247, 19.456], [8.659, 10.19, 24.573], [10.41, 5.264, 22.763], [6.909, 8.036, 20.428], [10.408, 9.043, 24.152], [1.565, 9.833, 18.168], [6.84, 4.117, 18.788], [5.159, 2.493, 24.511], [10.402, 2.539, 22.558], [8.671, 5.311, 19.117], [5.16, 4.933, 24.575], [10.338, 7.982, 20.33], [10.4, 7.79, 22.57], [8.656, 7.747, 24.531], [1.36, 0.864, 16.857], [6.908, 2.537, 22.556], [0.15, 3.885, 18.749], [8.658, 1.127, 23.042], [0.142, 2.406, 17.285], [5.161, 6.375, 23.053], [6.91, 3.786, 24.144], [8.637, 9.104, 20.617], [1.674, 8.369, 16.814], [10.467, 1.257, 19.005], [5.148, 0.107, 19.238], [3.409, 9.042, 24.148], [6.911, 5.262, 22.761], [1.66, 10.189, 24.57], [10.485, 2.582, 20.515], [5.158, 10.189, 24.571], [1.656, 7.747, 24.523], [8.661, 4.935, 24.577], [5.117, 5.302, 19.157], [3.377, 2.601, 20.39], [6.909, 9.041, 24.151], [8.728, 6.594, 20.872], [1.659, 6.376, 23.053], [6.91, 0.009, 22.756], [3.407, 7.787, 22.568], [6.78, 9.29, 18.676], [1.037, 3.622, 15.986], [8.587, 0.125, 19.118], [6.743, 1.413, 18.848], [0.492, 5.996, 15.841], [7.152, 7.364, 16.636], [9.612, 10.253, 15.154], [3.576, 1.311, 18.816], [5.164, 5.919, 17.211], [10.137, 9.157, 18.467], [3.638, 7.51, 16.924], [3.071, 6.224, 15.046], [7.1, 3.425, 16.341], [3.717, 9.178, 18.416], [5.916, 9.465, 13.109], [8.621, 1.373, 20.905], [2.927, 2.245, 15.338], [5.06, 7.848, 15.114]]}, "structure_after_r2SCAN": {"cell_angstrom": [10.5, 10.5, 30.0], "elements": "O Si Si Si O O O Si O O O Si Si O Si O Si Si Si O Si O O Si O O O Si Si O O O O O Si O O Si O O Si O O O O Si O O Si O O O O Si O Si O O O Si Si O O Si O O O O O O O O O O O O O O O Hf O O O Hf O O O Hf O O Hf O Hf O O O O Hf O O O Hf O O Hf O O Hf Hf Hf O O O Hf O Hf O O O O O Hf Hf Hf Hf O O O Hf Hf O O Hf O O O Hf Hf Hf O Hf O O O O Yb O Ba Ba Ba O O O Yb O Ba O Ba O Ba O", "tags": "00111100000110111001000110100110001110100111110011010100111110001101111012212111111212121221211121122221122121122121221212122111122212221121222111111111111111111", "positions_angstrom": [[3.377, 3.662, 6.1], [4.443, 4.417, 7.084], [7.444, 6.891, 9.07], [4.312, 1.791, 11.888], [7.755, 7.448, 13.385], [2.202, 7.642, 11.792], [4.053, 10.207, 8.549], [3.452, 9.07, 7.546], [10.32, 10.194, 5.914], [0.429, 7.787, 7.197], [9.6, 4.135, 7.412], [1.453, 0.839, 12.749], [4.796, 9.86, 9.933], [0.727, 4.237, 5.457], [4.405, 6.311, 14.139], [4.239, 0.306, 11.067], [0.828, 8.386, 11.403], [1.226, 7.245, 8.546], [0.24, 4.218, 8.53], [4.474, 6.979, 12.631], [5.361, 7.169, 7.029], [0.87, 9.965, 8.369], [9.397, 2.346, 5.423], [8.384, 7.556, 11.928], [0.645, 1.46, 10.109], [4.699, 8.564, 6.642], [6.068, 1.625, 11.669], [9.644, 3.925, 5.825], [10.428, 0.563, 9.044], [0.977, 9.966, 11.814], [9.034, 0.066, 9.648], [4.219, 6.012, 6.962], [7.773, 5.666, 8.056], [6.551, 6.678, 6.037], [10.296, 2.504, 11.031], [5.552, 4.471, 11.216], [10.302, 3.826, 10.057], [0.819, 9.331, 6.869], [4.669, 2.883, 13.198], [2.749, 7.837, 8.384], [1.814, 3.294, 6.303], [8.242, 8.289, 8.817], [0.7, 2.281, 12.354], [1.018, 0.483, 14.214], [5.595, 5.181, 13.936], [3.647, 7.149, 11.262], [6.019, 4.172, 6.692], [0.948, 5.666, 8.642], [7.865, 9.52, 9.808], [6.371, 10.056, 9.602], [9.992, 1.498, 7.791], [10.026, 7.723, 12.163], [1.41, 1.772, 5.893], [4.205, 4.261, 10.239], [2.364, 9.515, 6.418], [7.235, 5.285, 6.547], [4.488, 8.356, 10.542], [3.615, 2.876, 10.833], [0.576, 7.948, 9.866], [7.494, 1.906, 12.43], [5.766, 4.037, 12.803], [4.112, 3.984, 8.609], [5.928, 7.349, 8.557], [10.37, 1.303, 6.209], [7.832, 6.58, 10.66], [8.759, 2.161, 11.407], [1.483, 3.366, 7.901], [7.879, 9.029, 11.367], [3.048, 1.155, 12.851], [7.258, 3.419, 13.104], [3.492, 5.742, 10.456], [8.346, 4.826, 5.43], [8.858, 0.949, 16.251], [3.202, 4.321, 22.478], [10.2, -0.93, 22.475], [1.416, 8.134, 19.914], [6.7, 6.848, 22.288], [4.93, 2.892, 20.305], [3.118, 3.227, 18.565], [3.167, 7.104, 20.186], [2.98, 5.752, 18.641], [1.504, 0.494, 20.644], [4.873, 5.684, 20.521], [10.201, 2.847, 23.864], [1.457, 5.704, 20.678], [8.449, 1.553, 24.235], [1.464, 2.964, 20.543], [1.451, 0.184, 22.758], [4.935, 0.39, 20.649], [4.95, 6.806, 24.243], [3.202, 2.845, 23.86], [6.828, 5.676, 18.786], [4.952, 0.182, 22.758], [8.52, 4.439, 16.778], [10.304, 5.551, 18.646], [7.701, 0.76, 13.527], [3.199, 1.594, 22.274], [6.683, 1.826, 20.133], [4.896, 8.218, 20.427], [1.455, 3.993, 24.294], [3.201, -0.933, 22.472], [8.451, 5.439, 22.775], [1.45, 1.553, 24.228], [8.458, 2.896, 20.268], [1.466, 4.333, 19.169], [8.451, 9.25, 24.292], [10.202, 4.323, 22.482], [6.671, 7.102, 20.179], [10.2, 8.102, 23.87], [1.314, 8.998, 18.003], [6.655, 3.198, 18.498], [4.951, 1.552, 24.23], [10.193, 1.598, 22.277], [8.47, 4.372, 18.893], [4.951, 3.992, 24.293], [10.129, 7.044, 20.082], [10.192, 6.85, 22.289], [8.448, 6.807, 24.25], [1.272, 0.094, 16.742], [6.7, 1.596, 22.275], [-0.164, 3.001, 18.6], [8.45, 0.186, 22.76], [-0.02, 1.59, 17.065], [4.953, 5.434, 22.771], [6.702, 2.845, 23.863], [8.414, 8.137, 20.356], [1.478, 7.624, 16.576], [10.188, 0.39, 18.712], [4.96, -0.8, 19.008], [3.201, 8.101, 23.867], [6.703, 4.321, 22.48], [1.452, 9.248, 24.289], [10.255, 1.674, 20.268], [4.95, 9.248, 24.29], [1.448, 6.806, 24.242], [8.453, 3.994, 24.296], [4.943, 4.409, 18.863], [3.183, 1.71, 20.109], [6.701, 8.1, 23.869], [8.553, 5.634, 20.604], [1.451, 5.436, 22.772], [6.702, -0.932, 22.475], [3.199, 6.846, 22.286], [6.545, 8.365, 18.431], [1.07, 3.024, 16.164], [8.372, -0.822, 18.903], [6.568, 0.479, 18.591], [0.262, 5.33, 15.72], [7.029, 6.552, 16.421], [9.671, 9.586, 14.747], [3.529, 0.525, 18.453], [4.954, 5.095, 16.948], [9.928, 8.26, 18.233], [3.444, 6.754, 16.765], [3.01, 5.8, 14.725], [7.007, 2.616, 16.014], [3.454, 8.353, 18.262], [5.847, 9.338, 13.207], [8.418, 0.438, 20.65], [3.075, 1.776, 15.832], [4.925, 7.524, 15.122]]}, "run_times": ["melt and quench of 2 cells with the learned potential PET-MAD, 64 runs (161 atoms): 2,278 to 5,481 s each on 4 vCPUs (AMD EPYC, Intel Xeon).", "r²SCAN relaxation in VASP, 127 runs (161 atoms): 1,347 to 9,140 s each on 16 vCPUs (AMD EPYC, Intel Xeon).", "HSE06 single point in VASP, 4 runs (161 atoms): 1,898 to 2,344 s each on 16 vCPUs (AMD EPYC)."]}